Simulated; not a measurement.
{"formula": "LaMg4Zn2", "space_group": "P4_2/mnm", "property": "plasma frequency and Fermi velocity", "method": {"name": "r²SCAN", "program": "The DFT code and BoltzTraP2 26.3.1", "known_error": "In our tests on 28 metals, its plasma frequencies missed the measured ones by 13% in the median and were mostly too high, most of all in the magnets Fe and FeSn, at 1.7 and 2.6 times the measured."}, "notes": ["BoltzTraP2 interpolated the bands from 2958 irreducible k-points. The sums over the Fermi surface are at 300 K, without spin–orbit coupling. The plasma frequency is Drude's, unscreened. All electrons are taken to have one mean free path λ, which isn't calculated. Correlations that make electrons heavier are left out."], "caution": "The crystal's structure or ground state is in some doubt; see the notes after the results.", "values": {"plasma_frequency_eV": 3.35, "rms_fermi_velocity_1e5_m_per_s": 4.48, "resistivity_times_mean_free_path_1e-16_ohm_m2": 21.3, "lowest_plasma_frequency_eV": 3.18, "highest_plasma_frequency_eV": 3.67, "resistivity_times_mean_free_path_along_best_axis_1e-16_ohm_m2": 18.4, "resistivity_times_mean_free_path_along_worst_axis_1e-16_ohm_m2": 23.2}, "structure": {"cell": {"a": 8.352, "c": 4.518}, "sites": [["La", "2a", 0, 0, 0], ["Mg", "8i", 0.1608, 0.5899, 0], ["Zn", "4f", 0.2864, 0.2864, 0]], "relaxed_in": "r²SCAN", "starting_structure": "a calculated one from the Alexandria database"}, "ground_state": {"method": "r²SCAN", "program": "dft", "energy_above_hull_meV_per_atom": 18, "magnetic_order": "none"}, "notes_on_the_results": {"notes": ["The plasma frequency is 3.18 eV in the ab plane and 3.67 along c, with a root mean square of 3.35. On their own k-mesh, these sums have 0.48 states per eV and atom at the Fermi level.", "The resistivity times λ is 23.2 × 10⁻¹⁶ Ω m² in the ab plane and 18.4 along c, with a harmonic mean of 21.3.", "The remaining notes are on the crystal's structure and ground state.", "Another structure of this formula, one from Alexandria in space group Cmmm, lies 15 meV per atom below the crystal."]}, "run_times": {"this_property": ["r²SCAN single point with band energies, 12 runs (14 atoms, 160 k-points): from 6 s (bands at 80 k-points) to 94 s (bands at 1,134 k-points) on 16 vCPUs, summing to 7.2 min.", "BoltzTraP2, band interpolation and Boltzmann transport, 6 runs (14 atoms): from 3 s (13 bands, 36 irreducible k-points) to 59 s (13 bands, 2,958 irreducible k-points) on 4 vCPUs (AMD EPYC), summing to 87 s.", "Together these used 2.0 vCPU-hours."]}}